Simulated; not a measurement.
{"series": "A molecule breaks one of a surface atom's bonds (the etchant: HF; the proton's relay: NH₃; the surface: amorphous SiO₂ with 1.4 free OH per nm²; the site: 2; the bond: to *O (a back bond); the atom's bonds to the solid: 3)", "what_changes": "the atom's end groups", "about": "These values are gathered from the members' own records, and the series may have further members that aren't given here. A pair of members is compared in the methods that have both. The methods disagree on it if two put it in opposite orders, each by more than any stated margin, and it's otherwise too close to tell if one is within that margin. Signs are counted likewise. A percentage is null where the mean size is within the margin. Agreement between methods doesn't show that they're right.", "quantities": [{"quantity": "the adsorption energy, in eV", "methods_and_checks": ["Plane-wave PAW DFT on slabs in VASP 6.6.1, with no zero-point terms. A learned potential proposed the structures, r²SCAN+rVV10 converged them, and any other method is a single point on those. Where 17 saddles from the same search were set against experiments, mostly for small molecules on silicon and metals, r²SCAN+rVV10's energy from the gas was off by 0.38 eV on average (70% of their mean size), and too low in 16. Against seven measured activation energies of eliminations from silanes, halodisilanes and germanes in the gas, r²SCAN+rVV10 with zero-point terms was off by 0.18 eV on average (8%), and missed our mark on the changes between like reactions (0.28 eV off, or about 100% of their mean size). On those molecules ωB97M-V (7%) and CCSD(T) (5%) met our marks. The highest step of one atom's removal didn't predict the measured activation energies of eight whole etches of Si and SiO₂, and missed our mark. Three of those, all by halogens or their atoms, had a stage for which no path to a stable product was found, and the other five were off by 0.8 eV on average (about 80%). These checks, and any counts of repeated searches, are from calculations in our DFT code, another code. The quickest 26 of 28 steps that were searched afresh in both codes had the same sort of outcome, though in one a search found only a part of the path. Their r²SCAN+rVV10 barriers and other energies differed by a mean 0.018 eV (under 2%), and by at most 0.05 eV but for two reaction energies (0.13 and 0.28 eV), whose searches probably found different products. The other 2 weren't compared. RPBE has no dispersion term, so can put a state that dispersion binds, as it does a large adsorbed molecule, far too high. The methods' agreement is therefore also counted without it. A value “on a cluster” is a hybrid's on the slab, corrected to the named method on a cluster that is cut from it, and so isn't independent of that hybrid's."], "members": [{"member": "(OH)", "note": "Its own record lists a doubt. Its adsorbed state has a molecule bonded to another atom than the reacting one, and a rise from there includes any release of that. ", "r²SCAN+rVV10": -2.17, "HSE06-D3(BJ)": -2.05, "rev-vdW-DF2": -1.98, "RPBE": -1.15, "ωB97M-V on a cluster": -2.0}, {"member": "F", "note": "Its own record lists a doubt. Its path starts with one bond already parted, for which no saddle was located.", "r²SCAN+rVV10": -1.32, "CCSD(T) on a cluster": -1.04, "HSE06-D3(BJ)": -1.21, "rev-vdW-DF2": -1.24, "RPBE": -0.6, "ωB97M-V on a cluster": -1.1}], "agreement": {"margin": 0.03, "all methods but RPBE and ωB97M-V on a cluster and CCSD(T) on a cluster": {"on_each_member's_sign": {"agree": 2, "disagree": 0}, "on_each_pair's_order": {"agree": 1, "disagree": 0}}, "all methods": {"on_each_member's_sign": {"agree": 2, "disagree": 0}, "on_each_pair's_order": {"agree": 1, "disagree": 0}}, "HSE06-D3(BJ) against r²SCAN+rVV10": {"on_each_member's_sign": {"agree": 2, "disagree": 0}, "on_each_pair's_order": {"agree": 1, "disagree": 0}, "mean_difference": 0.115, "mean_absolute_difference_as_percent_of_the_mean_size": 6.6, "mean_absolute_difference_in_changes_between_members_as_percent_of_their_mean_size": 1.2}, "rev-vdW-DF2 against r²SCAN+rVV10": {"on_each_member's_sign": {"agree": 2, "disagree": 0}, "on_each_pair's_order": {"agree": 1, "disagree": 0}, "mean_difference": 0.135, "mean_absolute_difference_as_percent_of_the_mean_size": 7.7, "mean_absolute_difference_in_changes_between_members_as_percent_of_their_mean_size": 12.9}, "RPBE against r²SCAN+rVV10": {"on_each_member's_sign": {"agree": 2, "disagree": 0}, "on_each_pair's_order": {"agree": 1, "disagree": 0}, "mean_difference": 0.87, "mean_absolute_difference_as_percent_of_the_mean_size": 49.9, "mean_absolute_difference_in_changes_between_members_as_percent_of_their_mean_size": 35.3}, "ωB97M-V on a cluster against r²SCAN+rVV10": {"on_each_member's_sign": {"agree": 2, "disagree": 0}, "on_each_pair's_order": {"agree": 1, "disagree": 0}, "mean_difference": 0.195, "mean_absolute_difference_as_percent_of_the_mean_size": 11.2, "mean_absolute_difference_in_changes_between_members_as_percent_of_their_mean_size": 5.9}}}, {"quantity": "the reaction energy, in eV", "methods_and_checks": ["Plane-wave PAW DFT on slabs in VASP 6.6.1, with no zero-point terms. A learned potential proposed the structures, r²SCAN+rVV10 converged them, and any other method is a single point on those. Where 17 saddles from the same search were set against experiments, mostly for small molecules on silicon and metals, r²SCAN+rVV10's energy from the gas was off by 0.38 eV on average (70% of their mean size), and too low in 16. Against seven measured activation energies of eliminations from silanes, halodisilanes and germanes in the gas, r²SCAN+rVV10 with zero-point terms was off by 0.18 eV on average (8%), and missed our mark on the changes between like reactions (0.28 eV off, or about 100% of their mean size). On those molecules ωB97M-V (7%) and CCSD(T) (5%) met our marks. The highest step of one atom's removal didn't predict the measured activation energies of eight whole etches of Si and SiO₂, and missed our mark. Three of those, all by halogens or their atoms, had a stage for which no path to a stable product was found, and the other five were off by 0.8 eV on average (about 80%). These checks, and any counts of repeated searches, are from calculations in our DFT code, another code. The quickest 26 of 28 steps that were searched afresh in both codes had the same sort of outcome, though in one a search found only a part of the path. Their r²SCAN+rVV10 barriers and other energies differed by a mean 0.018 eV (under 2%), and by at most 0.05 eV but for two reaction energies (0.13 and 0.28 eV), whose searches probably found different products. The other 2 weren't compared. RPBE has no dispersion term, so can put a state that dispersion binds, as it does a large adsorbed molecule, far too high. The methods' agreement is therefore also counted without it. A value “on a cluster” is a hybrid's on the slab, corrected to the named method on a cluster that is cut from it, and so isn't independent of that hybrid's."], "members": [{"member": "(OH)", "note": "Its own record lists a doubt. Its adsorbed state has a molecule bonded to another atom than the reacting one, and a rise from there includes any release of that. It's to the lowest product found. The path's own is -2.25 eV in r²SCAN+rVV10.", "r²SCAN+rVV10": -2.32, "HSE06-D3(BJ)": -2.21, "rev-vdW-DF2": -1.98, "RPBE": -1.67}, {"member": "F", "note": "Its own record lists a doubt. It's to the lowest product found. The path's own is -2.12 eV in r²SCAN+rVV10.", "r²SCAN+rVV10": -2.17, "HSE06-D3(BJ)": -2.04, "rev-vdW-DF2": -1.83, "RPBE": -1.53}], "agreement": {"margin": 0.03, "all methods but RPBE": {"on_each_member's_sign": {"agree": 2, "disagree": 0}, "on_each_pair's_order": {"agree": 1, "disagree": 0}}, "all methods": {"on_each_member's_sign": {"agree": 2, "disagree": 0}, "on_each_pair's_order": {"agree": 1, "disagree": 0}}, "HSE06-D3(BJ) against r²SCAN+rVV10": {"on_each_member's_sign": {"agree": 2, "disagree": 0}, "on_each_pair's_order": {"agree": 1, "disagree": 0}, "mean_difference": 0.12, "mean_absolute_difference_as_percent_of_the_mean_size": 5.3, "mean_absolute_difference_in_changes_between_members_as_percent_of_their_mean_size": 13.3}, "rev-vdW-DF2 against r²SCAN+rVV10": {"on_each_member's_sign": {"agree": 2, "disagree": 0}, "on_each_pair's_order": {"agree": 1, "disagree": 0}, "mean_difference": 0.34, "mean_absolute_difference_as_percent_of_the_mean_size": 15.1, "mean_absolute_difference_in_changes_between_members_as_percent_of_their_mean_size": 0.0}, "RPBE against r²SCAN+rVV10": {"on_each_member's_sign": {"agree": 2, "disagree": 0}, "on_each_pair's_order": {"agree": 1, "disagree": 0}, "mean_difference": 0.645, "mean_absolute_difference_as_percent_of_the_mean_size": 28.7, "mean_absolute_difference_in_changes_between_members_as_percent_of_their_mean_size": 6.7}}}]}